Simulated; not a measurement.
{"formula": "Fr2RbYBr6", "space_group": "Fm-3m", "property": "electric field gradients and quadrupole couplings", "method": {"name": "r²SCAN+rVV10", "program": "dft", "known_error": "In our tests on 74 crystals, 83 quadrupole couplings of various elements lay typically 10% from the measured ones, and within 25% four times in five, though small ones can be far off."}, "notes": ["The gradients are for atoms at rest. Vzz is the tensor's principal value of largest size. A coupling is the size of eQVzz/h, for the isotope's tabulated quadrupole moment Q (Stone, IAEA, INDC(NDS)-0833, 2021).", "The values leave out spin–orbit coupling.", "The remaining notes are on the crystal's structure and ground state.", "Nearly all the compounds of Fr from which the hull is built are copies of like elements' compounds, so a missing competing phase is likelier than usual.", "The gap of a halide in r²SCAN+rVV10 is typically 25 to 35% too narrow, by our tests."], "values": {"sites": {"Fr": {"Vzz_1e21_V_per_m2": 0.0}, "Rb": {"Vzz_1e21_V_per_m2": 0.0}, "Y": {"Vzz_1e21_V_per_m2": 0.0}, "Br": {"Vzz_1e21_V_per_m2": 5.46, "asymmetry": 0.0, "Vzz_axis": "along ⟨100⟩ (towards a neighbouring Y)", "isotope": "79Br", "quadrupole_coupling_size_MHz": 40.8, "highest_NQR_line_MHz": 20.4}}}, "structure": {"cell": {"a": 11.885}, "sites": [["Fr", "8c", 0.25, 0.25, 0.25], ["Rb", "4a", 0, 0, 0], ["Y", "4b", 0.5, 0.5, 0.5], ["Br", "24e", 0.2673, 0, 0]], "relaxed_in": "r²SCAN+rVV10", "starting_structure": "a guess, made by putting other elements into another crystal's structure, with its cell estimated from like compounds, by learned potentials and a fit to DFT's volumes"}, "ground_state": {"method": "r²SCAN+rVV10", "program": "dft", "energy_above_hull_meV_per_atom": 31, "magnetic_order": "none"}, "notes_on_the_results": {"notes": ["Among the atoms of Br, Vzz lies along 3 different directions.", "By Löwdin's projections, Br's p orbital along the axis of Vzz holds 1.81 electrons, and the two across it 1.90 each on average. These counts move charge from anions to cations, so they compare only between sites with like neighbours, and to about 0.03 electron. In our tests an imbalance of under 0.2 electron followed the gradient poorly."]}, "run_times": {"this_property": ["r²SCAN+rVV10 single point with electric field gradients (10 atoms, 5×5×5 k-mesh): 18 s on 4 vCPUs (Intel Xeon).", "r²SCAN+rVV10 single point (10 atoms, 5×5×5 k-mesh): 15 s on 4 vCPUs (AMD EPYC).", "Together these used 2.2 vCPU-minutes."]}}